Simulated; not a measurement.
{"formula": "KUO2(NO3)3", "space_group": "C2/c", "property": "spin–orbit splittings at the band edges", "method": {"name": "r²SCAN with spin–orbit coupling", "program": "dft", "known_error": "In our tests on 11 semiconductors with no atom heavier than tellurium, r²SCAN's split-off energies were typically 5% under the measured ones (in Carrier and Wei, arXiv:cond-mat/0403409), while its gaps are usually too narrow, and its spin splittings have had only one test against measurement (Sakano et al., arXiv:1205.3005)."}, "notes": ["The bands, and so the gap, were made self-consistent with spin–orbit coupling, with no atom moved.", "The crystal has an inversion, which with time reversal keeps every level twofold, so no band's spins are split.", "Coordinates of k are in the reciprocal axes of the conventional cell.", "The remaining notes are on the crystal's structure and ground state.", "Where empty 5f levels set the gap, that in r²SCAN can be far narrower than a hybrid functional's, and we haven't tested it against measurement.", "With spin–orbit coupling a gap in r²SCAN is usually too narrow, so it needn't be nearer the real one than the gap without."], "values": {"r²SCAN_gap_without_the_coupling_eV": 2.95, "r²SCAN_gap_with_the_coupling_eV": 2.67, "valence_top_at": "Γ", "conduction_bottom_at": "near k = (0.08, 0.75, −0.08)", "valence_spin_splitting_meV": 0, "valence_spin_splitting_coefficient_α_eV_Å": 0, "conduction_spin_splitting_meV": 0, "conduction_spin_splitting_coefficient_α_eV_Å": 0}, "structure": {"cell": {"a": 13.427, "b": 9.836, "c": 7.776, "beta": 115.69}, "sites": [["K", "4c", 0.25, 0.25, 0], ["U", "4e", 0, 0.2299, 0.25], ["N", "4e", 0, 0.5244, 0.25], ["N", "8f", 0.164, 0.0768, 0.5698], ["O", "4e", 0, 0.6474, 0.25], ["O", "8f", 0.0682, 0.455, 0.3902], ["O", "8f", 0.0971, 0.019, 0.4162], ["O", "8f", 0.0981, 0.2313, 0.1552], ["O", "8f", 0.1484, 0.2041, 0.5799], ["O", "8f", 0.2372, 0.0158, 0.6972]], "relaxed_in": "r²SCAN", "starting_structure": "a calculated one from the Materials Project"}, "ground_state": {"method": "r²SCAN", "program": "dft", "energy_above_hull_meV_per_atom": 0, "magnetic_order": "none"}, "notes_on_the_results": {"notes": ["Without the coupling, neither edge is a threefold level that lies clear of the other bands, so no split-off energy is given."]}, "run_times": {"this_property": ["r²SCAN+SOC single point with band energies (32 atoms, 24 k-points, with a search for the band edges over many further k-points): 15 min on 16 vCPUs (AMD EPYC)."]}}